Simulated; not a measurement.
{"material": "amorphous Ta₆₇Ge₂₀Nb₁₃ oxide", "family": "optical oxide films and glasses", "design": {"base": "Ta", "second": "Ge", "second_percent": 20, "third": "Nb", "third_percent": 13, "fourth": null, "fourth_percent": 0}, "nominal_atomic_percent": {"Ge": 5.88, "Nb": 3.82, "O": 70.59, "Ta": 19.71}, "method": "The learned potential PET-MAD-S 1.6 cooled 6 melts of about 102 atoms (starting temperature 3800 to 4500 K) at 84 to 98 K/ps, with its pressure corrected to DFT's, to 45% of their starting temperature, and then to 300 K in a few ps. r²SCAN+rVV10 then relaxed each glass's atoms and volume at 0 K. Springs kept the hot anions from pairing. So fast a quench leaves more disorder than a real glass has, and the composition may really crystallise or unmix. VASP then calculated the cells in r²SCAN+rVV10 at one k-point, without spin. A cell counts as relaxed if no force is over 0.15 eV/Å. A learned potential proposes how the ions follow a strain or a field, and directions in which it slides are pinned. That can leave one cell's modulus a fifth too high. The moduli are Voigt's averages, an upper bound. Neighbours are counted within 1.32 times the cation's usual distance to its three nearest anions, and their means are over the cations. The mean bond length averages each kind of bond's median. The formation energy is from the elements' crystals and molecules, whose runs had their own cutoff and k-meshes, with no correction. The electrons' responses are plain r²SCAN's. The spectrum is of independent electrons on a finer mesh, with the empty bands raised by HSE06's shift. Tauc's line is fitted where α is 30,000 to 200,000 per cm, and no gap is given where it ends well below the cells' lowest transitions. The index is at 633 nm, from ε∞ in a finite field, with that spectrum's dispersion.", "check_against_measurements": {"summary": "Against measurements on dense films and bulk glasses of oxides and oxynitrides, this method's mean error, and its root-mean-square error in a change, were: density 1% low and 5% (45 cases); Young's modulus 18% low and 21% (29 cases); index 1% high and 3% (34 cases); dielectric constant κ 3% low and 37% (76 cases); Tauc gap 13% low and 23% (31 cases, and 1 with no value). Over amorphous materials of all sorts, they were 1% high and 2% for 50 bond lengths, and 1% high and 13% for 53 coordination numbers. No formation energy or thermal conductivity was compared.", "properties": {"density": {"bar": "met", "least_change_taken_as_resolved": "12%"}, "Young's modulus": {"bar": "missed, with an error in a change of 21% (23% among films), against a bar of 11% and 64% for predicting no change", "least_change_taken_as_resolved": "26%"}, "refractive index": {"bar": "missed, with an error in a change of 4.1% among films, against a bar of 3.5% and 19% for predicting no change", "least_change_taken_as_resolved": "7%"}, "dielectric constant κ": {"bar": "missed, with an error in a change of 37% (45% among films), against a bar of 15% and 90% for predicting no change", "least_change_taken_as_resolved": "57%"}, "Tauc gap": {"bar": "missed, with an error in a change of 23%, against a bar of 9% and 39% for predicting no change", "least_change_taken_as_resolved": "26%"}, "mean bond length": {"bar": "missed, with an error in a change of 2.7% among films, against a bar of 2% and 22% for predicting no change", "least_change_taken_as_resolved": "4%"}, "mean coordination number": {"bar": "missed, with an error in a change of 13% (15% among films), against a bar of 10% and 69% for predicting no change", "least_change_taken_as_resolved": "17%"}}}, "density_g_per_cm3": {"mean": 6.429, "standard_error": 0.149, "cells": 6}, "youngs_modulus_gpa": {"mean": 86.576, "standard_error": 5.034, "cells": 6}, "refractive_index": {"mean": 2.053, "standard_error": 0.026, "cells": 4}, "static_dielectric_constant": {"mean": 16.863, "standard_error": 1.268, "cells": 4}, "tauc_gap_ev": {"mean": 4.597, "standard_error": 0.049, "cells": 4}, "mean_coordination": {"mean": 5.339, "standard_error": 0.091, "cells": 6}, "mean_bond_length_angstrom": {"mean": 1.921, "standard_error": 0.006, "cells": 6}, "formation_energy_ev_per_atom": {"mean": -2.765, "standard_error": 0.005, "cells": 6}, "reuss_lower_bound_on_youngs_modulus_gpa": 72.387, "neighbours": {"Ge": {"O": {"number": 4.25, "median_distance_angstrom": 1.763}}, "Nb": {"O": {"number": 5.5, "median_distance_angstrom": 1.936}}, "O": {"Ge": {"number": 0.354, "median_distance_angstrom": 1.763}, "Nb": {"number": 0.306, "median_distance_angstrom": 1.936}, "Ta": {"number": 1.565, "median_distance_angstrom": 1.954}}, "Ta": {"O": {"number": 5.633, "median_distance_angstrom": 1.954}}}, "spectrum": {"note": "Near and below the gap it includes the defect states that so fast a quench leaves.", "photon_energy_ev": [3.6, 4.1, 4.6, 5.1, 5.6, 6.1, 6.6, 7.1, 7.6], "epsilon_2": [0.0, 0.0, 0.074, 0.672, 2.381, 4.062, 5.022, 5.146, 4.805]}, "notes_on_the_results": {"remarks": ["HSE06's highest filled and lowest empty levels at Γ, which may be a defect's, lie 4.51, 4.37, 4.68, 4.25 eV apart in the cells. It puts the six levels on each side of the gap 1.09 eV further apart, on average, than r²SCAN does.", "Tauc's line is fitted to the cells' mean r²SCAN spectrum of independent electrons, raised by that much, where α is 30,000 to 200,000 cm⁻¹. α first reaches 10,000 cm⁻¹ at 4.70 eV and 100,000 cm⁻¹ at 5.25 eV.", "The cells' own indices are 1.985, 2.037, 2.102, 2.087, and those cells' mean density is 6.510 g/cm³."]}, "run_times": ["melt and quench on the learned potential PET-MAD-S 1.6 (with VASP's single points, to correct its pressure), 6 runs (102 atoms): 7,644 to 14,296 s each on 4 vCPUs (AMD EPYC).", "r²SCAN+rVV10 relaxation in VASP, 6 runs (102 atoms): 1,503 to 3,770 s each on 16 vCPUs (AMD EPYC, Intel Xeon).", "r²SCAN response to a field in VASP, 4 runs (102 atoms): 3,195 to 5,313 s each on 16 vCPUs (AMD EPYC).", "r²SCAN+rVV10 force constants in VASP, 4 runs (102 atoms): 1,310 to 1,929 s each on 16 vCPUs (AMD EPYC, Intel Xeon).", "r²SCAN+rVV10 elastic constants in VASP, 6 runs (102 atoms): 1,465 to 3,449 s each on 16 vCPUs (AMD EPYC, Intel Xeon).", "HSE06 levels in VASP, 4 runs (102 atoms): 343 to 460 s each on 16 vCPUs (AMD EPYC).", "r²SCAN optical spectrum in VASP, 4 runs (102 atoms): 745 to 1,693 s each on 16 vCPUs (AMD EPYC).", "r²SCAN response to a field in VASP (again, by damped steps, as the Born charges had missed their sum rule) (102 atoms): 5,935 s on 16 vCPUs (AMD EPYC)."]}